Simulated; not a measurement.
{"formula": "Mg2SiO4", "space_group": "Imma", "property": "point defect", "of": {"defect": "O vacancy", "site": ["O", "4e", 0, 0.25, 0.7826]}, "method": {"name": "HSE06 supercell at one k-point, with the atoms held where r²SCAN left them after a search in PBEsol, and corrected for its size", "program": "VASP 6.6.1, with our DFT code for the band gap and the permittivities, and pydefect 0.10.1 for the correction", "known_error": "Seven anion vacancies' levels were 0.5 eV from measured ones on average."}, "notes": ["The remaining notes are on the crystal's structure and ground state.", "The measured crystal that matches it was made under high pressure, and may be only metastable at normal pressure.", "A real form can lie above another if it is made at high pressure or temperature. DFT can also misrank two forms, as r²SCAN puts rutile above anatase, and hcp Co above bcc.", "The gap in r²SCAN is typically 20 to 30% too narrow, by our tests."], "caution": "Some of these results are doubtful; see the notes after them.", "values": {"host_band_gap_eV": 6.63, "stable_charges": [2, 1, 0], "further_charges_may_be_stable": true, "transition_levels": [{"charges": "+2/+1", "above_valence_band_eV": 2.74, "below_conduction_band_eV": 3.89}, {"charges": "+1/0", "above_valence_band_eV": 4.13, "below_conduction_band_eV": 2.5}]}, "structure": {"cell": {"a": 5.7, "b": 11.439, "c": 8.248}, "sites": [["Mg", "4a", 0, 0, 0], ["Mg", "4e", 0, 0.25, 0.0289], ["Mg", "8g", 0.25, 0.6275, 0.25], ["Si", "8h", 0, 0.1198, 0.3831], ["O", "4e", 0, 0.25, 0.2828], ["O", "4e", 0, 0.25, 0.7826], ["O", "8h", 0, 0.0098, 0.2553], ["O", "16j", 0.239, 0.1227, 0.4926]], "relaxed_in": "r²SCAN", "starting_structure": "a measured one from the Crystallography Open Database"}, "ground_state": {"method": "r²SCAN", "program": "our DFT code", "energy_above_hull_meV_per_atom": 38, "magnetic_order": "none"}, "notes_on_the_results": {"notes": ["Charges from +2 to 0 were calculated, in a supercell of 112 atoms whose images lie 10.0 Å apart. There, at one mean-value k-point, away from Γ, VASP relaxed eight defect structures with PBEsol, and then, with r²SCAN, the best at each charge that the defect held. A relaxation stops, often at its first step in the second functional, once it is predicted to gain under 4 meV more in the first or 8 meV in the second, and that gain is counted. One that runs out of steps may have up to 50 meV left. The size correction (after Kumagai and Oba) uses a static permittivity of 7.4 to 7.9 by axis. Of three sites it is on the one that is lowest at a charge of +2, by 0.30 and 0.70 eV in PBEsol. Its other charges were started only there, and on another site its levels may differ. Of the four sites that O has, only three were calculated.", "VASP then ran HSE06 on three of the defect's structures and on the perfect cell, with the atoms held. Those are the states that were stable in r²SCAN or might become so, and the hybrid hasn't tested any other charge. The valence-band top is the perfect cell's highest level, moved by r²SCAN's step from its k-point to the true top, and the gap of 6.6 eV is HSE06's by our DFT code.", "As the Fermi level rises through the gap, the defect's charge goes from +2 to +1, then 0. (+2/+1) lies 2.74 eV above the valence-band top and 3.89 eV below the conduction-band bottom. (+1/0) lies 4.13 eV above the valence-band top and 2.50 eV below the conduction-band bottom. No negative state was found to be stable in the gap.", "Counting from the valence-band top, the study from r²SCAN's energies, in the same gap, has (+2/+1) at 2.76 eV; (+1/0) at 4.28 eV.", "At a charge of +2, its 5 nearest Mg (at first 2.02 Å away) move about 0.25 Å outwards. At a charge of +1, with one unpaired electron, its 5 nearest Mg (at first 2.02 Å away) move about 0.1 Å outwards. At a charge of 0, its 5 nearest Mg (at first 2.02 Å away) move by under 0.05 Å on average.", "No run was made at a negative charge, since the search stops where PBEsol shows no level of the defect's own for more electrons, so such a state isn't ruled out.", "HSE06 often makes so wide a gap too narrow, by a few tenths of an eV or, in the widest, by over 2 eV, so levels may lie further from one edge or both than is given, and one just inside the true gap may be missed.", "The remaining notes are on the crystal's structure and ground state.", "The crystal lies 38 meV per atom above another structure of this formula, a measured one (COD 9014297) in space group Pnma."]}, "run_times": {"this_property": ["Our DFT code, r²SCAN single point (28 atoms, 32 k-points): 9 s on 4 vCPUs (Intel Xeon 6975P-C).", "Our DFT code, HSE06 single point (28 atoms, 32 k-points): 71 s on 16 vCPUs (AMD EPYC).", "Our DFT code, r²SCAN single point with band energies (28 atoms, 75 k-points, bands at 4 k-points): 12 s on 4 vCPUs (Intel Xeon 6975P-C).", "Our DFT code, r²SCAN DFPT Γ-point phonons, permittivity and Born charges with their ground state (28 atoms, 32 k-points, further k-points of its own for the field's response): 82 s on 4 vCPUs (AMD EPYC 9R05).", "pydefect, finite-size charge corrections, 10 runs: 2 to 4 s each on 4 vCPUs, summing to 27 s.", "Its runs, timed or not, include those on the perfect crystal, and the semilocal search for the defect's structures."]}}